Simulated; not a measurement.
{"formula": "NaAgCl4", "space_group": "P2_1/c", "property": "effective masses", "method": {"name": "r²SCAN+rVV10 without spin–orbit coupling or phonons, as the bare bands' conductivity masses, averaged over each edge's carriers at 300 K", "program": "The DFT code and BoltzTraP2 26.3.1"}, "notes": ["The layers lie in the ab plane.", "A carrier's mass is the harmonic mean over directions.", "The distance to the next band is the least at one k-point, among the states within 0.1 eV of the edge.", "Coordinates of k are in the reciprocal axes of the conventional cell."], "caution": "Some of these results are doubtful; see the notes after them.", "values": {"electron_mass_mₑ": 1.5, "electron_masses_by_direction_mₑ": {"at 24° from the normal to the ab plane": 0.98, "at 15° from [10−1]": 1.4, "along b": 4.6}, "electron_mass_within_layers_mₑ": 2.0, "electron_density_of_states_mass_mₑ": 1.8, "effective_density_of_conduction_states_at_300_K_per_cm3": 6.2e+19, "conduction_bottom_at": "zone-boundary point k = (0.5, 0, −1)", "distance_to_the_next_conduction_band_eV": 0.34, "hole_mass_mₑ": 3.1, "hole_masses_by_direction_mₑ": {"at 13° from c": 1.7, "at 13° from the normal to the bc plane": 4.3, "along b": 6.1}, "hole_mass_within_layers_mₑ": 3.5, "hole_density_of_states_mass_mₑ": 4.0, "effective_density_of_valence_states_at_300_K_per_cm3": 2e+20, "valence_top_at": "zone-boundary point k = (0.5, 0, −1)", "distance_to_the_next_valence_band_eV": 0.0}, "structure": {"cell": {"a": 6.614, "b": 4.043, "c": 12.846, "beta": 122.64}, "sites": [["Na", "2a", 0, 0, 0], ["Ag", "2d", 0.5, 0, 0.5], ["Cl", "4e", 0.0837, 0.002, 0.381], ["Cl", "4e", 0.4925, 0.6461, 0.6412]], "relaxed_in": "r²SCAN+rVV10", "starting_structure": "a calculated one from the Alexandria database"}, "ground_state": {"method": "r²SCAN+rVV10", "program": "dft", "energy_above_hull_meV_per_atom": 17, "magnetic_order": "none"}, "notes_on_the_results": {"notes": ["The gap of these bands, 1.00 eV, is well under HSE06's with spin–orbit coupling, 1.89, so their edges may be other states than the real ones, or have other shapes.", "The remaining notes are on the crystal's structure and ground state.", "At its size, the gap in r²SCAN+rVV10 is typically 20 to 40% too narrow, by our tests, and can be under half the real one."], "on_the_method": {"known_error": "We have no test on bands as narrow as its holes', whose masses depend strongly on the functional, and whose real carriers often hop as small polarons."}}, "run_times": {"this_property": ["r²SCAN+rVV10 single point with band energies, 5 runs (12 atoms, 36 k-points): from 7 s (bands at 56 k-points) to 22 s (bands at 273 k-points) on 16 vCPUs, summing to 61 s.", "r²SCAN+rVV10 single point with band energies (12 atoms, 36 k-points, bands at 19 k-points): 13 s on 4 vCPUs (Intel Xeon).", "BoltzTraP2, band interpolation and Boltzmann transport (12 atoms, 9 bands, 586 irreducible k-points): 28 s on 4 vCPUs (AMD EPYC).", "Together these used 19 vCPU-minutes."]}}